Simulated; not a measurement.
{"formula": "BaSrCd2F8", "space_group": "I-4", "property": "effective masses", "method": {"name": "r²SCAN without spin–orbit coupling or phonons, as the bare bands' conductivity masses, averaged over each edge's carriers at 300 K", "program": "The DFT code and BoltzTraP2 26.3.1", "known_error": "We have no test on bands as narrow as its holes', whose masses depend strongly on the functional, and whose real carriers often hop as small polarons, while in our tests the electrons' masses of 12 semiconductors were 8% off HSE06's."}, "notes": ["A carrier's mass is the harmonic mean over directions.", "The distance to the next band is the least at one k-point, among the states within 0.1 eV of the edge.", "The remaining notes are on the crystal's structure and ground state.", "The gap of a halide in r²SCAN is typically 25 to 35% too narrow, by our tests."], "values": {"electron_mass_mₑ": 0.56, "electron_masses_by_direction_mₑ": {"in the ab plane": 0.56, "along c": 0.54}, "electron_density_of_states_mass_mₑ": 0.55, "effective_density_of_conduction_states_at_300_K_per_cm3": 1e+19, "conduction_bottom_at": "Γ", "distance_to_the_next_conduction_band_eV": 3.16, "hole_mass_mₑ": 11, "hole_masses_by_direction_mₑ": {"in the ab plane": 9.9, "along c": 16}, "hole_density_of_states_mass_mₑ": 12, "effective_density_of_valence_states_at_300_K_per_cm3": 1e+21, "valence_top_at": "Γ", "distance_to_the_next_valence_band_eV": 0.0}, "structure": {"cell": {"a": 5.741, "c": 11.493}, "sites": [["Ba", "2a", 0, 0, 0], ["Sr", "2c", 0, 0.5, 0.25], ["Cd", "2b", 0, 0, 0.5], ["Cd", "2d", 0, 0.5, 0.75], ["F", "8g", 0.2095, 0.2357, 0.3877], ["F", "8g", 0.229, 0.7295, 0.855]], "relaxed_in": "r²SCAN", "starting_structure": "a calculated one from the Alexandria database"}, "ground_state": {"method": "r²SCAN", "program": "dft", "energy_above_hull_meV_per_atom": 49, "magnetic_order": "none"}, "run_times": {"this_property": ["r²SCAN single point with band energies, 2 runs (12 atoms, 4×4×4 k-mesh): 28 s (bands at 39 k-points) and 37 s (bands at 75 k-points) on 4 vCPUs (Intel Xeon).", "r²SCAN single point with band energies, 3 runs (12 atoms, 4×4×4 k-mesh): from 25 s to 46 s (both of those: bands at 320 k-points) on 16 vCPUs (Intel Xeon), summing to 1.8 min.", "BoltzTraP2, band interpolation and Boltzmann transport (12 atoms, 11 bands, 327 irreducible k-points): 7 s on 4 vCPUs (AMD EPYC).", "Together these used 33 vCPU-minutes."]}}